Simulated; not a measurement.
{"formula": "PtSb2", "space_group": "Pa-3", "property": "the band gap in the modified Becke–Johnson potential, a semilocal stand-in for a hybrid", "method": {"name": "the mBJ potential, starting from the crystal as relaxed in r²SCAN", "program": "VASP 6.6.1", "run_in": "mBJ", "in_general": "Tran and Blaha's potential (2009) is made for gaps. It is self-consistent on the ground state's structure and magnetic order, without spin–orbit coupling. In our tests against measured gaps, it erred by 0.2 eV without bias for 29 common s–p semiconductors, where r²SCAN was 0.55 too low. mBJ averaged 0.7 too low for wide-gap insulators, 0.4 for empty d shells and 1.3 for copper(I). Open d shells can be far off. VASP gives the potential and its levels, and our own scripts find the band edges.", "caveats": ["The authors of mBJ fitted its two parameters to the measured band gaps of 23 solids, and this crystal may have been among them."]}, "structure": {"cell": {"a": 6.504}, "sites": [["Pt", "4a", 0, 0, 0], ["Sb", "8c", 0.3754, 0.3754, 0.3754]], "relaxed_in": "r²SCAN", "starting_structure": "a measured one from the Crystallography Open Database"}, "values": {"band_gap_in_mBJ_in_eV": 0, "excess_of_the_least_direct_gap_over_the_band_gap_in_mBJ_in_eV": null}, "notes_on_the_results": {"notes": ["Band gap in mBJ, by VASP, on the structure that r²SCAN gave: none, as the valence and conduction bands overlap, by at least 0.09 eV. The valence bands' top is at a point near k = (0.23, 0, 0), and the conduction bands' bottom at R. Here k is in the reciprocal axes of the conventional cell.", "The potential's strength c, which follows from the cell's mean of |∇ρ|/ρ, is 1.20. Becke and Johnson's own potential has c = 1.", "Band gap in r²SCAN itself, by our DFT code in the ground state: none, or under 0.05 eV, as the valence and conduction bands touch or nearly do. The valence bands' top is at a point near k = (0.23, 0, 0), and the conduction bands' bottom at R."]}, "run_times": {"this_calculation": ["VASP, mBJ ground state and band-edge search (12 atoms, 5×5×5 k-mesh): 8.6 min on 16 vCPUs (Intel Xeon)."]}}